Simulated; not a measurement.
{"formula": "Lu2MgSe4", "space_group": "Fd-3m", "property": "infrared spectrum", "method": {"name": "r²SCAN+rVV10, from the harmonic vibrations at Γ and the Born charges, with the response to a field in r²SCAN", "program": "dft", "known_error": "In our tests of r²SCAN on 200 measured infrared and Raman lines of 41 crystals, half of the frequencies were within 1.6% and nine in ten within 7%, soft ones worst, but no intensity was compared with a measurement."}, "notes": ["By symmetry, the optical modes are A1g + Eg + 3T2g, seen in Raman spectra alone; 4T1u, seen in infrared spectra alone; and 2A2u + 2Eu + T1g + 2T2u, seen in neither.", "Only a few kinds of bond are examined in naming a mode's motion, so it may also stretch others.", "The lines are at their harmonic, transverse frequencies. Stability away from Γ wasn't calculated. Intensities are areas, averaged over directions and for a mole of the formula as it's written. A relative one has the largest as 100, and is null where symmetry forbids the line. Only the main shares of the kinetic energy are given.", "The remaining notes are on the crystal's structure and ground state.", "The gap in r²SCAN+rVV10 is typically 20 to 30% too narrow, by our tests."], "caution": "Some of these results are doubtful; see the notes after them.", "values": {"infrared_active_lines": 4, "strongest_line_cm-1": 134, "its_intensity_km_per_mol": 944, "total_intensity_km_per_mol": 1948, "highest_polar_longitudinal_frequency_cm-1": 295, "lines": [{"frequency_cm-1": 45, "symmetry": "T2u", "relative_intensity": null, "raman_active": false, "kinetic_energy": "Lu 70%, Se 30%"}, {"frequency_cm-1": 71, "symmetry": "Eu", "relative_intensity": null, "raman_active": false, "kinetic_energy": "Lu 81%, Se 19%"}, {"frequency_cm-1": 73, "symmetry": "T1u", "relative_intensity": 0, "raman_active": false, "kinetic_energy": "Lu 53%, Se 38%"}, {"frequency_cm-1": 126, "symmetry": "T1g", "relative_intensity": null, "raman_active": false, "kinetic_energy": "Se 100%"}, {"frequency_cm-1": 129, "symmetry": "Eg", "relative_intensity": null, "raman_active": true, "kinetic_energy": "Se 100%"}, {"frequency_cm-1": 132, "symmetry": "T2g", "relative_intensity": null, "raman_active": true, "kinetic_energy": "Se 82%, Mg 18%"}, {"frequency_cm-1": 134, "symmetry": "T1u", "relative_intensity": 100, "raman_active": false, "kinetic_energy": "Se 57%, Lu 43%"}, {"frequency_cm-1": 142, "symmetry": "A2u", "relative_intensity": null, "raman_active": false, "kinetic_energy": "Lu 82%, Se 18%"}, {"frequency_cm-1": 142, "symmetry": "T2u", "relative_intensity": null, "raman_active": false, "kinetic_energy": "Se 70%, Lu 30%"}, {"frequency_cm-1": 160, "symmetry": "Eu", "relative_intensity": null, "raman_active": false, "kinetic_energy": "Se 81%, Lu 19%"}, {"frequency_cm-1": 164, "symmetry": "T2g", "relative_intensity": null, "raman_active": true, "kinetic_energy": "Se 96%"}, {"frequency_cm-1": 183, "symmetry": "T1u", "relative_intensity": 7, "raman_active": false, "kinetic_energy": "Lu 53%, Se 41%"}, {"frequency_cm-1": 208, "symmetry": "A2u", "relative_intensity": null, "raman_active": false, "kinetic_energy": "Se 82%, Lu 18%"}, {"frequency_cm-1": 211, "symmetry": "A1g", "relative_intensity": null, "raman_active": true, "kinetic_energy": "Se 100%"}, {"frequency_cm-1": 260, "symmetry": "T1u", "relative_intensity": 99, "raman_active": false, "kinetic_energy": "Mg 81%, Se 19%", "motion": "stretches Mg–Se"}, {"frequency_cm-1": 269, "symmetry": "T2g", "relative_intensity": null, "raman_active": true, "kinetic_energy": "Mg 78%, Se 22%", "motion": "stretches Mg–Se"}]}, "structure": {"origin_choice": 2, "cell": {"a": 11.406}, "sites": [["Lu", "16c", 0, 0, 0], ["Mg", "8b", 0.375, 0.375, 0.375], ["Se", "32e", 0.2447, 0.2447, 0.2447]], "relaxed_in": "r²SCAN+rVV10", "starting_structure": "a calculated one from the Materials Project"}, "ground_state": {"method": "r²SCAN+rVV10", "program": "dft", "energy_above_hull_meV_per_atom": 0, "magnetic_order": "none"}, "notes_on_the_results": {"notes": ["The second strongest line, at 260 cm⁻¹, is 99% as strong as the strongest, so a small error could make them change places.", "The Born charges, as means over directions and each element's atoms, are 3.47 for Lu, 2.42 for Mg and −2.34 for Se. A line's dipole needn't follow from the mean Born charges, since their principal values run from 2.82 to 4.77 for Lu. A flat surface's strongest phonon polariton, at which the permittivity is −1, lies at 289 cm⁻¹, and most of its motion is that of lines of higher frequency than the one at 134 cm⁻¹.", "The remaining notes are on the crystal's structure and ground state.", "Learned potentials relaxed some other structures of this formula and put them higher, and DFT didn't calculate them, so one may still be lower."]}, "run_times": {"this_property": ["r²SCAN+rVV10 finite-difference Γ-point phonons with their ground state (14 atoms, 4×4×4 k-mesh): 32 s on 16 vCPUs (AMD EPYC).", "r²SCAN DFPT permittivity and Born charges with their ground state (14 atoms, 4×4×4 k-mesh, further k-points of its own for the field's response): 46 s on 4 vCPUs (Intel Xeon 6975P-C).", "Together these used 12 vCPU-minutes."]}}